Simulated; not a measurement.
{"formula": "Sr6IrN", "space_group": "C2/m", "property": "Mössbauer parameters", "of": {"nucleus": "193Ir"}, "method": {"name": "r²SCAN+rVV10", "program": "our DFT code", "known_error": "In our tests its isomer shifts missed 7 measured ones by 0.12 mm/s on average, of a range of 2.5, but none was in an alloy."}, "notes": ["The parameters are for atoms at rest. They are calculated with harder PAW data than usual. Velocities are for the γ ray of 73 keV. The splitting has the sign of eQVzz, for the ground level's tabulated quadrupole moment Q of +751 mb (Stone, IAEA, INDC(NDS)-0833, 2021).", "The isomer shift is against Ir metal, from the density at the nucleus by a straight line that is fitted to the measured shifts of 7 sites. So few sites make the known error itself unsure, and five of them are complex ions, which we calculated in salts of our own choice. We have compared this nucleus's splitting with measurement in only one oxide, where they agreed.", "Spin–orbit coupling is left out, which can move the gradients at and beside Ir. In our tests it moved some heavy elements' by next to nothing, and Bi's in Bi₂Se₃ by over half.", "In our repeats, our DFT code's and VASP's largest splittings of this nucleus differed by over a quarter in 8 of 34 crystals."], "caution": "The crystal's structure or ground state is in some doubt; see the notes after the results.", "structure": {"cell": {"a": 7.087, "b": 12.702, "c": 6.975, "beta": 107.54}, "sites": [["Sr", "4i", 0.2574, 0, 0.7241], ["Sr", "8j", 0.2217, 0.3566, 0.7397], ["Ir", "2a", 0, 0, 0], ["N", "2d", 0, 0.5, 0.5]], "relaxed_in": "r²SCAN+rVV10", "starting_structure": "a calculated one from the Alexandria database"}, "values": {"sites": {"Ir": {"isomer_shift_mm_per_s": 2.82}}}, "ground_state": {"method": "r²SCAN+rVV10", "program": "our DFT code", "energy_above_hull_meV_per_atom": 93, "magnetic_order": "none"}, "notes_on_the_results": {"notes": ["By Löwdin's projections, Ir's d orbitals hold 8.39 electrons, and dxy + dx²−y² − (dxz + dyz)/2 − dz² is +0.03, with z along the axis of Vzz. These counts move charge from anions to cations, so they compare only between sites with like neighbours, and to about 0.03 electron. A positive imbalance makes Vzz more positive, but uneven p orbitals, which aren't counted, often outweigh it.", "The remaining notes are on the crystal's structure and ground state.", "No moments are counted, by the atomic spheres and the net moment, but the run that gives the ground state's energy is spin-polarised, which the real crystal may not be. Its spin density's absolute value adds up to 0.17 μB per atom. Other results here may be for a state without spin."]}, "run_times": {"this_property": ["Our DFT code, r²SCAN+rVV10 single point with electric field gradients, 2 runs (8 atoms, 800 eV cutoff): 54 s (648 k-points) and 1.9 min (1,470 k-points) on 16 vCPUs (AMD EPYC).", "Our DFT code, r²SCAN+rVV10 single point, 2 runs (8 atoms, 288 k-points, spin-polarised): 64 to 83 s each on 16 vCPUs (AMD EPYC).", "Together these used 84 vCPU-minutes."]}}